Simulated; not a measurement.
{"formula": "RbHo2Cu3S5", "space_group": "Cmcm", "property": "relaxed structure and formation energy", "method": {"name": "r²SCAN", "program": "our DFT code", "known_error": "On compounds of trivalent lanthanides with 4f in the core in our tests, it missed measured volumes by 1.5% and five formation enthalpies by 0.1 eV per atom on average. Its competing phases and elements may have used any of our builds. Put on one zero, their energies agreed within 0.13 meV per atom in nine of ten, but about one magnetic run in fifty ended in another state."}, "notes": ["A learned potential took the relaxation's first steps, and DFT finished it. No distortion of lower symmetry was looked for, except any that an order of spins or orbitals brings, so the crystal may be unstable against one.", "The hull is built from a list of measured and predicted phases of these elements, in the same method. Most of those were relaxed by a learned potential and then loosely by DFT, which in a few left the potential's cell as it was.", "A label such as Cu1 counts that element's sites, in the structure's order.", "The formation energy is relative to bcc Rb, hcp Ho (taken without spin, though weak 5d moments would lower that metal by about 20 meV per atom in r²SCAN with 4f frozen), fcc Cu and orthorhombic S₈.", "Our list of phases has no other structure of this formula, so none was compared.", "Ho is calculated as trivalent, with its 4f electrons held in the core, so their moment and levels are left out. Its PAW file is pslibrary's, regenerated with an added f projector that was set by agreement with VASP.", "Holding 4f in the core leaves false steps in formation energy from one lanthanide to the next. The energy above the hull mostly cancels these steps. A frozen 4f shell overstates the lanthanides' contraction. In our r²SCAN tests against measured cells, insulators' volumes were typically 2% too large with Pr or Nd and 1 to 2% too small with Dy to Tm, against 0.5% too large with Y, La or Lu.", "r²SCAN puts Cu's and Ag's filled d levels too high, so such a compound's gap is typically 0.6 to 1.1 eV too narrow, and can close."], "values": {"formation_energy_eV_per_atom": -1.461, "energy_above_hull_meV_per_atom": 0, "band_gap_eV": 1.71, "gap_is_direct": false, "least_direct_gap_eV": 1.77, "density_g_per_cm3": 5.7, "volume_Å3_per_atom": 20.3, "magnetic_order_without_4f_moments": "none", "dimensions_of_bonding": 3, "is_polar": false, "nearest_neighbours_Å": {"Cu–S": 2.28, "Ho–S": 2.65, "Rb–S": 3.3}, "neighbours": {"Rb": "8 S (2 at 3.30, 2 at 3.36 and 4 at 3.46 Å)", "Ho": "6 S (1 at 2.65, 3 at 2.69 and 2 at 2.79 Å) and 5 Cu (1 at 3.24 and 4 at 3.28 Å) [HoS₆ octahedron, angles 87 to 94°]", "Cu1": "4 S (2 at 2.28 and 2 at 2.58 Å, the nearest two 119° apart) and 4 Ho at 3.28 Å [CuS₄ tetrahedron, uneven bonds, angles 105 to 121°]", "Cu2": "4 S (2 at 2.34, 1 at 2.36 and 1 at 2.49 Å), 1 Cu at 2.59 Å and 3 Ho (1 at 3.24 and 2 at 3.28 Å) [CuS₄ tetrahedron, angles 106 to 116°]", "S1": "2 Cu at 2.28 Å (119° apart), 2 Ho at 2.65 Å and 2 Rb at 3.36 Å", "S2": "2 Cu at 2.34 Å (114° apart), 3 Ho (1 at 2.69 and 2 at 2.79 Å) and 1 Rb at 3.30 Å", "S3": "3 Cu (1 at 2.36, 1 at 2.49 and 1 at 2.58 Å), 2 Ho at 2.69 Å and 2 Rb at 3.46 Å"}, "shortest_distances_of_other_pairs_Å": {"Rb–Cu": 3.62, "Rb–Rb": 3.92, "Ho–Ho": 3.92}, "lowest_mixture_of_other_formulas": [{"formula": "RbHo2CuS4", "space_group": "Cmcm", "share_of_atoms": 0.727, "formation_energy_eV_per_atom": -1.922, "structure_is_by_analogy": true}, {"formula": "Cu3S2", "space_group": "P-42_1m", "share_of_atoms": 0.227, "formation_energy_eV_per_atom": -0.267, "structure_is_by_analogy": true}, {"formula": "Cu", "share_of_atoms": 0.045}], "energy_above_that_mixture_meV_per_atom": -2}, "measured": ["Measured at 153 K: a = 3.945 Å, b = 13.915 Å and c = 16.408 Å (Yao and Ibers, Acta Crystallographica E, 2004; COD 2204122). The relaxed volume is 0.9% smaller. In the measured cell, the relaxed fractional coordinates put every atom within 0.04 Å of its measured place.", "Measured: volume 20.47 Å³/atom (153 K, diffraction)."], "structure": {"cell": {"a": 3.922, "b": 13.843, "c": 16.447}, "sites": [["Rb", "4c", 0, 0.0653, 0.25], ["Ho", "8f", 0, 0.1928, 0.5932], ["Cu", "4c", 0, 0.3459, 0.25], ["Cu", "8f", 0, 0.4174, 0.5368], ["S", "4c", 0, 0.7624, 0.25], ["S", "8f", 0, 0.167, 0.0688], ["S", "8f", 0, 0.4382, 0.1136]], "relaxed_in": "r²SCAN", "before_relaxation": {"source": "a measured one from the Crystallography Open Database", "space_group": "Cmcm", "cell": {"a": 3.945, "b": 13.915, "c": 16.408}, "sites": [["Rb", "4c", 0, 0.0661, 0.25], ["Ho", "8f", 0, 0.1921, 0.5937], ["Cu", "4c", 0, 0.3478, 0.25], ["Cu", "8f", 0, 0.4177, 0.5392], ["S", "4c", 0, 0.7599, 0.25], ["S", "8f", 0, 0.1694, 0.0694], ["S", "8f", 0, 0.4379, 0.1151]]}}, "notes_on_the_results": {"notes": ["Through its 6 S, Ho shares edges with 4 Ho and 5 Cu, and corners with 1 Ho (Ho–S–Ho 153°) and 4 Cu. Through its 4 S, Cu1 shares edges with 4 Ho, and corners with 6 Cu (Cu–S–Cu 119 to 152°). Through its 4 S, Cu2 shares edges with 3 Ho and 1 Cu, and corners with 4 Ho and 4 Cu (Cu–S–Cu 114 to 152°). That count leaves out Rb.", "The relaxed crystal is itself among the listed phases, one from the Materials Project, and the Materials Project or the COD lists a sample in its space group.", "No moments survive from a start with parallel spins.", "The band gap is indirect, from Γ to the zone-boundary point k = (0, 1, 0). The least direct gap lies at the zone-boundary point k = (0, 1, 0). Here k is in the reciprocal axes of the conventional cell."]}, "run_times": {"relaxation_and_ground_state": ["The learned potential PET-OMat, first guess at the structure, which DFT may not use (22 atoms): 9 s on 4 vCPUs (AMD EPYC).", "Our DFT code, r²SCAN single point (22 atoms, 24 k-points, spin-polarised): 40 s on 4 vCPUs (AMD EPYC).", "Our DFT code, r²SCAN single point (22 atoms, 96 k-points): 11 s on 16 vCPUs (AMD EPYC).", "Our DFT code, r²SCAN relaxation (22 atoms, 24 k-points, 6 steps): 12 s on 16 vCPUs (AMD EPYC).", "Our DFT code, r²SCAN single point with band energies, 2 runs (22 atoms, 24 k-points): 12 s (bands at 21 k-points) and 22 s (bands at 82 k-points) on 16 vCPUs (AMD EPYC).", "Our DFT code, r²SCAN single point with band energies (22 atoms, 24 k-points, bands at 10 k-points): 21 s on 4 vCPUs (AMD EPYC).", "Together these used 20 vCPU-minutes."]}}